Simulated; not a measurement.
{"series": "SiH4* + I* → SiH3* + HI*, on the clean faces of conductors", "what_changes": "the face", "about": "These values are gathered from the members' own records, and the series may have further members that aren't given here. A pair of members is compared in the methods that have both. The methods disagree on it if two put it in opposite orders, each by more than any stated margin, and it's otherwise too close to tell if one is within that margin. Signs are counted likewise. A percentage is null where the mean size is within the margin. Agreement between methods doesn't show that they're right.", "quantities": [{"quantity": "the reaction's energy, in eV", "methods_and_checks": ["Plane-wave PAW DFT. rev-vdW-DF2 made the structures and vibrations, from starts that learned potentials proposed, and r²SCAN+rVV10, optB88-vdW and RPBE are single points on those structures. optB88-vdW is close kin to rev-vdW-DF2, so their agreement shows little, and RPBE has no dispersion, so it binds large fragments too weakly. A star marks what is adsorbed. Each fragment is alone in its cell on a clean face, where a film that grows is crowded and rough. Energies are electronic, with no zero-point energy unless they say so. Against 9 binding energies of H, O and small molecules on Ru, Rh and Ir, derived from measurements, the mean absolute error was 0.33 eV (29% of the mean size) in rev-vdW-DF2, 0.49 (43%) in r²SCAN+rVV10, 0.33 (29%) in optB88-vdW and 0.29 (25%) in RPBE. In rev-vdW-DF2, all of them were too strong. RPBE's error is mostly that of NH₃ and two alkanes, which it binds too weakly or not at all. In rev-vdW-DF2, 7 differences between them of over 0.2 eV (0.61 on average) were 25% off, and 100% had the right sign. So rev-vdW-DF2 missed our pass mark (0.2 eV and 25%, with differences under 50% off and 85% right in sign). Trends between faces are barely tested. No measured case had a halogen, a precursor or a large ligand, or was on Mo or a compound."], "members": [{"member": "Cu(111)", "rev-vdW-DF2": 1.14, "r²SCAN+rVV10": 1.41, "optB88-vdW": 1.09, "RPBE": 0.96}, {"member": "HfSi(210)", "rev-vdW-DF2": 1.27, "r²SCAN+rVV10": 1.34, "optB88-vdW": 1.38, "RPBE": 1.32}, {"member": "Mo(110)", "rev-vdW-DF2": 2.08, "r²SCAN+rVV10": 2.27, "optB88-vdW": 2.07, "RPBE": 2.01}, {"member": "Mo(111)", "rev-vdW-DF2": -0.23, "r²SCAN+rVV10": -0.39, "optB88-vdW": 0.05, "RPBE": -0.06}, {"member": "Mo₃Si(110)", "rev-vdW-DF2": 1.11, "r²SCAN+rVV10": 1.11, "optB88-vdW": 1.19, "RPBE": 1.12}, {"member": "Mo₅Si₃(110)", "rev-vdW-DF2": 1.27, "r²SCAN+rVV10": 1.35, "optB88-vdW": 1.27, "RPBE": 1.26}, {"member": "NbSi₂(10-12)", "rev-vdW-DF2": 1.25, "r²SCAN+rVV10": 1.34, "optB88-vdW": 1.15, "RPBE": 1.13}, {"member": "ScSi(010)", "rev-vdW-DF2": 2.14, "r²SCAN+rVV10": 2.37, "optB88-vdW": 2.2, "RPBE": 2.16}, {"member": "TaSi₂(10-12)", "note": "I* moves an atom of the slab by 1.39 Å, so it doesn't simply lie on the face as that was cut.", "rev-vdW-DF2": 1.24, "r²SCAN+rVV10": 1.32, "optB88-vdW": 1.12, "RPBE": 0.86}, {"member": "TiSi(210)", "rev-vdW-DF2": 1.09, "r²SCAN+rVV10": 1.1, "optB88-vdW": 1.13, "RPBE": 0.96}, {"member": "Ti₅Si₃(0001)", "note": "SiH4* has no spin in r²SCAN+rVV10, which would make the slab a stronger magnet. Its energy includes rev-vdW-DF2's change with spin less the clean slab's, of -0.02 eV. SiH4* had the program's warning on its electronic state: unconfirmed state. I* has no spin in r²SCAN+rVV10, which would make the slab a stronger magnet. Its energy includes rev-vdW-DF2's change with spin less the clean slab's, of -0.03 eV. I* had the program's warning on its electronic state: unconfirmed state. HI* has no spin in r²SCAN+rVV10, which would make the slab a stronger magnet. Its energy includes rev-vdW-DF2's change with spin less the clean slab's, of -0.01 eV. HI* had the program's warning on its electronic state: unconfirmed state. SiH3* has no spin in r²SCAN+rVV10, which would make the slab a stronger magnet. Its energy includes rev-vdW-DF2's change with spin less the clean slab's, of -0.02 eV. SiH3* had the program's warning on its electronic state: unconfirmed state.", "rev-vdW-DF2": 2.4, "r²SCAN+rVV10": 2.6, "optB88-vdW": 2.41, "RPBE": 2.31}, {"member": "ZrSi₂(021)", "note": "SiH4* is taken as it lands from the gas, with no full bond from its Si to the slab. A form with one may be much lower, and may be the one in which it lands on another face.", "rev-vdW-DF2": 0.61, "r²SCAN+rVV10": 0.65, "optB88-vdW": 0.67, "RPBE": 0.61}, {"member": "hexagonal MoSi₂(10-11)", "note": "SiH4* is taken as it lands from the gas, with no full bond from its Si to the slab. A form with one may be much lower, and may be the one in which it lands on another face. I* moves an atom of the slab by 0.85 Å, so it doesn't simply lie on the face as that was cut.", "rev-vdW-DF2": 0.68, "r²SCAN+rVV10": 0.69, "optB88-vdW": 0.8, "RPBE": 0.7}, {"member": "tetragonal MoSi₂(110)", "rev-vdW-DF2": 1.21, "r²SCAN+rVV10": 1.35, "optB88-vdW": 1.21, "RPBE": 1.16}, {"member": "tetragonal MoSi₂(112)", "note": "SiH4* is taken as it lands from the gas, with no full bond from its Si to the slab. A form with one may be much lower, and may be the one in which it lands on another face.", "rev-vdW-DF2": 0.7, "r²SCAN+rVV10": 0.73, "optB88-vdW": 0.75, "RPBE": 0.73}], "agreement": {"margin": 0.05, "all methods but RPBE": {"on_each_member's_sign": {"agree": 14, "disagree": 0, "too_close_to_tell": 1}, "on_each_pair's_order": {"agree": 80, "disagree": 7, "too_close_to_tell": 18}}, "all methods": {"on_each_member's_sign": {"agree": 14, "disagree": 0, "too_close_to_tell": 1}, "on_each_pair's_order": {"agree": 80, "disagree": 8, "too_close_to_tell": 17}}, "r²SCAN+rVV10 against rev-vdW-DF2": {"on_each_member's_sign": {"agree": 15, "disagree": 0}, "on_each_pair's_order": {"agree": 85, "disagree": 5, "too_close_to_tell": 15}, "mean_difference": 0.0853, "mean_absolute_difference_as_percent_of_the_mean_size": 8.7, "mean_absolute_difference_in_changes_between_members_as_percent_of_their_mean_size": 17.2}, "optB88-vdW against rev-vdW-DF2": {"on_each_member's_sign": {"agree": 14, "disagree": 0, "too_close_to_tell": 1}, "on_each_pair's_order": {"agree": 87, "disagree": 1, "too_close_to_tell": 17}, "mean_difference": 0.0353, "mean_absolute_difference_as_percent_of_the_mean_size": 5.9, "mean_absolute_difference_in_changes_between_members_as_percent_of_their_mean_size": 14.9}, "RPBE against rev-vdW-DF2": {"on_each_member's_sign": {"agree": 15, "disagree": 0}, "on_each_pair's_order": {"agree": 88, "disagree": 3, "too_close_to_tell": 14}, "mean_difference": -0.0487, "mean_absolute_difference_as_percent_of_the_mean_size": 7.2, "mean_absolute_difference_in_changes_between_members_as_percent_of_their_mean_size": 18.9}}}, {"quantity": "the barrier, as the rise from the reactants to the highest of them, the top and the products, in eV", "methods_and_checks": ["Plane-wave PAW DFT. rev-vdW-DF2 made the structures and vibrations, from starts that learned potentials proposed, and r²SCAN+rVV10, optB88-vdW and RPBE are single points on those structures. optB88-vdW is close kin to rev-vdW-DF2, so their agreement shows little, and RPBE has no dispersion, so it binds large fragments too weakly. A star marks what is adsorbed. Each fragment is alone in its cell on a clean face, where a film that grows is crowded and rough. Energies are electronic, with no zero-point energy unless they say so. Against 15 barriers of small molecules on Ru, Rh, Ir and NiAl, derived from measurements (three are those of functionals that match molecular beams, one of them RPBE), the mean absolute error was 0.41 eV (46% of the mean size) in rev-vdW-DF2, 0.50 (55%) in r²SCAN+rVV10, 0.35 (39%) in optB88-vdW and 0.16 (18%) in RPBE. On average rev-vdW-DF2 put the 7 from the gas 0.56 eV (77%) too low, the 5 splittings on the surface 0.29 eV (31%) too low and the 3 recombinations 0.28 eV (22%) too high. In rev-vdW-DF2, 29 differences between them of over 0.2 eV (0.87 on average) were 58% off, and 86% had the right sign. So rev-vdW-DF2 missed our pass mark (0.2 eV and 25%, with differences under 50% off and 85% right in sign). RPBE met it. Trends between faces are barely tested. No measured case had a halogen, a precursor or a large ligand, or was on Mo or a silicide."], "members": [{"member": "Mo₃Si(110)", "rev-vdW-DF2": 1.64, "r²SCAN+rVV10": 1.71, "RPBE": 1.64}, {"member": "Mo₅Si₃(110)", "rev-vdW-DF2": 2.37, "r²SCAN+rVV10": 2.55, "optB88-vdW": 2.3, "RPBE": 2.19}, {"member": "NbSi₂(10-12)", "r²SCAN+rVV10": 1.81, "optB88-vdW": 1.61, "RPBE": 1.56}, {"member": "TaSi₂(10-12)", "note": "I* moves an atom of the slab by 1.39 Å, so it doesn't simply lie on the face as that was cut. ", "r²SCAN+rVV10": 1.77, "optB88-vdW": 1.56, "RPBE": 1.4}, {"member": "Ti₅Si₃(0001)", "note": "On the lowest proposed path DFT couldn't converge this step's saddle, so the barrier is only an estimate, which may be too high or too low. SiH4* has no spin in r²SCAN+rVV10, which would make the slab a stronger magnet. Its energy includes rev-vdW-DF2's change with spin less the clean slab's, of -0.02 eV. SiH4* had the program's warning on its electronic state: unconfirmed state. I* has no spin in r²SCAN+rVV10, which would make the slab a stronger magnet. Its energy includes rev-vdW-DF2's change with spin less the clean slab's, of -0.03 eV. I* had the program's warning on its electronic state: unconfirmed state. HI* has no spin in r²SCAN+rVV10, which would make the slab a stronger magnet. Its energy includes rev-vdW-DF2's change with spin less the clean slab's, of -0.01 eV. HI* had the program's warning on its electronic state: unconfirmed state. SiH3* has no spin in r²SCAN+rVV10, which would make the slab a stronger magnet. Its energy includes rev-vdW-DF2's change with spin less the clean slab's, of -0.02 eV. SiH3* had the program's warning on its electronic state: unconfirmed state. The top has no spin in r²SCAN+rVV10, which would make the slab a stronger magnet. Its energy includes rev-vdW-DF2's change with spin less the clean slab's, of -0.02 eV. The top had the program's warning on its electronic state: unconfirmed state. ", "rev-vdW-DF2": 3.09, "r²SCAN+rVV10": 3.38, "optB88-vdW": 3.1, "RPBE": 3.15}, {"member": "ZrSi₂(021)", "note": "SiH4* is taken as it lands from the gas, with no full bond from its Si to the slab. A form with one may be much lower, and may be the one in which it lands on another face.", "rev-vdW-DF2": 1.55, "r²SCAN+rVV10": 1.66, "optB88-vdW": 1.66, "RPBE": 1.7}, {"member": "hexagonal MoSi₂(10-11)", "note": "On the lowest proposed path DFT couldn't converge this step's saddle, so the barrier is only an estimate, which may be too high or too low. SiH4* is taken as it lands from the gas, with no full bond from its Si to the slab. A form with one may be much lower, and may be the one in which it lands on another face. I* moves an atom of the slab by 0.85 Å, so it doesn't simply lie on the face as that was cut. The top moves an atom of the slab by 0.86 Å, so it doesn't simply lie on the face as that was cut.", "rev-vdW-DF2": 1.45, "r²SCAN+rVV10": 1.5, "optB88-vdW": 1.56, "RPBE": 1.56}, {"member": "tetragonal MoSi₂(110)", "r²SCAN+rVV10": 1.74, "RPBE": 1.52}, {"member": "tetragonal MoSi₂(112)", "note": "SiH4* is taken as it lands from the gas, with no full bond from its Si to the slab. A form with one may be much lower, and may be the one in which it lands on another face.", "rev-vdW-DF2": 1.11, "r²SCAN+rVV10": 1.14, "optB88-vdW": 1.21, "RPBE": 1.29}]}]}